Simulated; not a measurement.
{"formula": "YBi3V4O16", "space_group": "C222", "property": "Seebeck coefficient against doping and temperature", "of": {"carriers": "electrons"}, "method": {"name": "Boltzmann equation at a constant relaxation time, on HSE06's bands with spin–orbit coupling, as our own script fitted them to its levels and r²SCAN's", "program": "The DFT code and BoltzTraP2 26.3.1", "known_error": "In our only tests with gaps over 1 eV in r²SCAN, on three oxides and TiCoSb, whose gaps reach 2.2 eV, it fell short of all 14 measured coefficients, typically by a third. Our checks add no k-points between the lines that a note describes, so a value can occasionally be off by several times what they show, above all where many bands cross near an edge, as in a supercell."}, "notes": ["Each mass is that of one parabolic band with as many electrons and the same conductivity or Seebeck coefficient.", "While one sign of carrier conducts, the coefficient depends on how the relaxation time changes with energy, and not on its length. The second set of values has scattering in proportion to the density of states, which in doped crystals missed measurements by more, nearly always falling short, and sometimes had the wrong sign.", "The highest power factor is sought among the dopings of 10¹⁷ to 10²¹ per cm³ that give the coefficient the carriers' own sign, and leave the Fermi level within 0.5 eV of the gap.", "Doping only moves the Fermi level in the static crystal's bands, which is crude at 10²¹ per cm³. Phonon drag and polarons are left out, and whether the crystal can be so doped or so heated isn't calculated.", "The remaining notes are on the crystal's structure and ground state.", "With spin–orbit coupling a gap in r²SCAN is usually too narrow, so it needn't be nearer the real one than the gap without."], "caution": "Some of these results are doubtful; see the notes after them.", "values": {"net_doping_per_cm3": [1e+18, 1e+19, 1e+20, 1e+21], "seebeck_coefficient_microvolt_per_K": {"300 K": [-675, -477, -280, -89], "600 K": [-733, -535, -336, -139], "900 K": [-765, -566, -368, -170]}, "seebeck_coefficient_with_scattering_by_density_of_states_microvolt_per_K": {"300 K": [-665, -467, -273, -101], "600 K": [-726, -528, -330, -127], "900 K": [-749, -551, -352, -148]}, "seebeck_coefficient_by_axis_microvolt_per_K": {"a": {"300 K": [-674, -476, -279, -89], "600 K": [-733, -534, -336, -139], "900 K": [-764, -566, -367, -169]}, "b": {"300 K": [-689, -491, -293, -91], "600 K": [-733, -534, -335, -131], "900 K": [-759, -561, -362, -161]}, "c": {"300 K": [-643, -445, -250, -92], "600 K": [-748, -550, -354, -180], "900 K": [-806, -608, -410, -220]}}, "conductivity_over_relaxation_time_1e18_per_ohm_m_s": {"300 K": [0.014, 0.14, 1.3, 12], "600 K": [0.012, 0.12, 1.2, 11], "900 K": [0.011, 0.11, 1.1, 10]}, "conductivity_over_relaxation_time_by_axis_1e18_per_ohm_m_s": {"a": {"300 K": [0.036, 0.36, 3.5, 31], "600 K": [0.031, 0.31, 3.1, 29], "900 K": [0.028, 0.28, 2.8, 26]}, "b": {"300 K": [0.0045, 0.045, 0.45, 4.5], "600 K": [0.0042, 0.042, 0.42, 3.9], "900 K": [0.0037, 0.037, 0.37, 3.4]}, "c": {"300 K": [0.001, 0.01, 0.095, 0.66], "600 K": [0.00082, 0.0082, 0.081, 0.78], "900 K": [0.00085, 0.0085, 0.085, 0.87]}}, "fermi_level_above_the_conduction_band_bottom_eV": {"300 K": [-0.15, -0.09, -0.02, 0.07], "600 K": [-0.34, -0.22, -0.1, 0.05], "900 K": [-0.54, -0.37, -0.19, 0.02]}, "conductivity_mass_in_electron_masses": {"300 K": [2.1, 2.1, 2.1, 2.3], "600 K": [2.3, 2.3, 2.3, 2.5], "900 K": [2.6, 2.6, 2.6, 2.8]}, "seebeck_mass_in_electron_masses": {"300 K": [4.1, 4.1, 4.0, 3.1], "600 K": [3.2, 3.2, 3.2, 2.7], "900 K": [2.7, 2.7, 2.7, 2.4]}, "highest_power_factor_over_relaxation_time_1e10_W_per_m_K2_s": {"300 K": 14, "600 K": 23, "900 K": 29}, "doping_at_that_power_factor_per_cm3": {"300 K": 4e+20, "600 K": 6e+20, "900 K": 9e+20}, "seebeck_coefficient_at_that_power_factor_microvolt_per_K": {"300 K": -171, "600 K": -178, "900 K": -183}, "gap_of_these_bands_eV": 3.69}, "structure": {"cell": {"a": 6.401, "b": 10.256, "c": 10.285}, "sites": [["Y", "2a", 0, 0, 0], ["Bi", "2c", 0.5, 0, 0.5], ["Bi", "4k", 0.25, 0.25, 0.2472], ["V", "2b", 0, 0.5, 0], ["V", "2d", 0, 0, 0.5], ["V", "4k", 0.25, 0.25, 0.7556], ["O", "8l", 0.0811, 0.1574, 0.8463], ["O", "8l", 0.0814, 0.3408, 0.6635], ["O", "8l", 0.17, 0.0911, 0.4093], ["O", "8l", 0.174, 0.4106, 0.0893]], "relaxed_in": "r²SCAN", "starting_structure": "a guess, made by putting other elements into another crystal's structure, and relaxing or resizing it with learned potentials"}, "ground_state": {"method": "r²SCAN", "program": "dft", "energy_above_hull_meV_per_atom": 3, "magnetic_order": "none"}, "notes_on_the_results": {"notes": ["The bands are r²SCAN's, corrected by a fit to HSE06's own levels at 37 k-points. Near the edges the fit misses a point that is left out of it by about 4 meV, on average.", "The bands have a gap of 3.69 eV.", "Within 0.3 eV of their bottom, the conduction bands have minima at a point near k = (0.61, 0, 0.25) (2 valleys, in one spin–orbit branch), at a point near k = (0.62, 0.01, 0) (2 valleys, in one spin–orbit branch, 0.03 eV higher), at a point near k = (0.53, 0, 0.5) (2 valleys, in one spin–orbit branch, 0.12 eV higher) and at a point near k = (0.54, 0.01, 0.5) (2 valleys, in one spin–orbit branch, 0.19 eV higher). Here k is in the reciprocal axes of the conventional cell. Valleys with a barrier of under 15 meV between them count as one. Where the coupling parts the spins, a valley that is named for a point may lie beside it. Where two bands cross, the interpolation can make the crossing look like a valley.", "The sums count the calculated bands' states within 1.2 eV of the band edges, with BoltzTraP2's limit on the Fermi function's argument (fd._FD_XMAX) set to 60. For the second set, our script finds the mean squared velocity at each energy in bins of 0.005 meV, on up to eight randomly shifted k-meshes.", "BoltzTraP2 interpolated the bands from 210 k-points that symmetry leaves distinct, and misses further points near the edges by about 1 meV. The crystal's lattice planes lie up to 10.3 Å apart, so each k-point near a band edge was put on a line of 12 across the zone, at right angles to those planes. As a check, the sums were repeated with lines of half as many, and with a Fourier series that is smoother from one line to the next, each time with other random shifts. That changes the given tables of Seebeck coefficients and conductivities by 5% or less, with a coefficient's size taken as at least 86 μV/K and at most 500.", "The values without an axis are for grains of all orientations side by side. It can conduct under 5% as well along c as it does at best, so the coefficient there is of little use.", "The remaining notes are on the crystal's structure and ground state.", "Without spin–orbit coupling, a wide gap in r²SCAN of an oxide of Bi is typically within about 10% of the measured edge of absorption."]}, "run_times": {"this_property": ["r²SCAN+SOC single point with band energies, 5 runs (24 atoms, 32 k-points): from 27 s (bands at 7 k-points) to 85 s (bands at 40 k-points) on 16 vCPUs (Intel Xeon), summing to 4.7 min.", "Gaussian-process model of a hybrid's correction to the bands, 3 runs: 1 to 2 s each on 4 vCPUs (AMD EPYC), summing to 4 s.", "HSE06+SOC single point with band energies, 5 runs (24 atoms, 16 k-points, bands at 6 k-points, light settings): 1.9 to 3.4 min each on 32 vCPUs (Intel Xeon), summing to 13 min.", "r²SCAN+SOC single point with band energies, 2 runs (24 atoms, 32 k-points, bands at 66 k-points): 1.9 to 3.6 min each on 16 vCPUs (Intel Xeon).", "BoltzTraP2, band interpolation and Boltzmann transport, 3 runs (24 atoms, 36 bands): from 63 s (210 irreducible k-points) to 65 s (108 irreducible k-points) on 4 vCPUs (AMD EPYC), summing to 3.2 min.", "BoltzTraP2, band interpolation and search for valleys (24 atoms, 36 bands, 84 irreducible k-points): 4 s on 4 vCPUs (AMD EPYC).", "Together these used 10 vCPU-hours."]}}